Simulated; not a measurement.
{"formula": "La2YRhO6", "space_group": "P2_1/c", "property": "effective masses", "method": {"name": "r²SCAN without spin–orbit coupling or phonons, as the bare bands' conductivity masses, averaged over each edge's carriers at 300 K", "program": "The DFT code and BoltzTraP2 26.3.1"}, "notes": ["A carrier's mass is the harmonic mean over directions.", "The distance to the next band is the least at one k-point, among the states within 0.1 eV of the edge.", "Coordinates of k are in the reciprocal axes of the conventional cell.", "The remaining notes are on the crystal's structure and ground state.", "In our tests on compounds of Rh, Ir, Pd, Pt or Au with oxygen or a halogen, the gap in r²SCAN was typically 30 to 50% narrower than HSE06's, which may itself be too wide."], "caution": "Some of these results are doubtful; see the notes after them.", "values": {"electron_mass_mₑ": 1.2, "electron_masses_by_direction_mₑ": {"at 3° from the normal to the ab plane": 0.69, "across that direction": 2.0}, "electron_density_of_states_mass_mₑ": 1.5, "effective_density_of_conduction_states_at_300_K_per_cm3": 4.5e+19, "conduction_bottom_at": "Γ", "distance_to_the_next_conduction_band_eV": 0.08, "hole_mass_mₑ": 3.9, "hole_masses_by_direction_mₑ": {"at 5° from the normal to the ab plane": 3.6, "along b": 3.7, "at 5° from a": 4.6}, "hole_density_of_states_mass_mₑ": 4.0, "effective_density_of_valence_states_at_300_K_per_cm3": 2e+20, "valence_top_at": "zone-boundary point k = (0.5, 0, 0)", "distance_to_the_next_valence_band_eV": 0.0}, "structure": {"cell": {"a": 5.712, "b": 5.904, "c": 9.88, "beta": 124.25}, "sites": [["La", "4e", 0.2673, 0.0536, 0.7509], ["Y", "2a", 0, 0, 0], ["Rh", "2d", 0.5, 0, 0.5], ["O", "4e", 0.1536, 0.0382, 0.2612], ["O", "4e", 0.2649, 0.6949, 0.0554], ["O", "4e", 0.3678, 0.2098, 0.0563]], "relaxed_in": "r²SCAN", "starting_structure": "a calculated one from the Alexandria database"}, "ground_state": {"method": "r²SCAN", "program": "dft", "energy_above_hull_meV_per_atom": 32, "magnetic_order": "none"}, "notes_on_the_results": {"notes": ["HSE06 puts the valence top at zone-boundary point k = (0.5, 0.5, −0.5), so the holes' masses may differ from these.", "The gap of these bands, 2.10 eV, is well under HSE06's with spin–orbit coupling, 3.61, but HSE06 can overstate the gaps of such compounds, so either may be the nearer."], "on_the_method": {"known_error": "We have no test on bands as narrow as its holes', whose masses depend strongly on the functional, and whose real carriers often hop as small polarons."}}, "run_times": {"this_property": ["r²SCAN single point with band energies, 5 runs (20 atoms, 36 k-points): from 13 s (bands at 63 k-points) to 32 s (bands at 320 k-points) on 16 vCPUs (AMD EPYC), summing to 1.9 min.", "BoltzTraP2, band interpolation and Boltzmann transport (20 atoms, 10 bands, 582 irreducible k-points): 10 s on 4 vCPUs (AMD EPYC).", "Together these used 31 vCPU-minutes."]}}